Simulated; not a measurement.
{"formula": "NiRu2Al3", "space_group": "P4/mmm", "property": "orbital make-up of the electronic states", "method": {"name": "r²SCAN, with Löwdin's projections of the states", "program": "our DFT code", "known_error": "In our tests on 61 crystals, our DFT code and VASP agreed within 0.05 eV on a centre and 1 point on a share nine times in ten, but another choice of orbitals often changes a share by 10 to 60% of itself, and typically moves a centre by 0.1 eV, or by 0.3 for an early metal's d and 0.7 for a metal's p."}, "notes": ["Our DFT code projects the states on free atoms' orbitals, made orthogonal by Löwdin's method, and our own script averages over energy, so counts and shares are approximate.", "A shell's centre is the mean energy of the middle 80% of its filled states, over all its element's atoms, and its marks are the means around their 10% and 90% points. Its count includes its share of the bonds, so a formally empty shell has one too.", "Energies are from the Fermi level, and states are counted down to −12 eV, or −17 for Al 3p. A shell may have gaps between its marks, so its centre is a mean and needn't be a level. Weight in a distant band can pull a mark far out, and the centre too.", "Densities of states are of both spins, and are converged to about 5%, except beside narrow peaks and in dips. Those at the Fermi level are averaged over about 0.1 eV, so beside a steep edge they take in its tail.", "The rest of the states lies in shells that aren't named, such as most elements' outer s, or in no orbital, as between the atoms. Most metals' empty p shells aren't projected on, so their neighbours' counts and shares take in part of that weight."], "values": {"filled_shells": {"Ni 3d": {"electrons_per_atom": 8.9, "centre_eV": -2.08, "lower_mark_eV": -3.7, "upper_mark_eV": -1.0}, "Ru 4d": {"electrons_per_atom": 7.7, "centre_eV": -2.16, "lower_mark_eV": -4.9, "upper_mark_eV": -0.5}, "Al 3p": {"electrons_per_atom": 2.1, "centre_eV": -3.93, "lower_mark_eV": -7.5, "upper_mark_eV": -1.1}}, "states_at_the_fermi_level_per_eV_per_atom": 0.51, "mean_states_per_eV_per_atom_in_ranges_from_the_fermi_level": {"−1.5 to 0 eV": 1.06, "−0.3 to 0 eV": 0.74, "0 to 0.3 eV": 0.37, "0 to 1.5 eV": 0.28}, "shares_at_the_fermi_level_percent": {"Ru 4d": 64, "Al 3p": 15, "Ni 3d": 14, "the rest": 7}, "states_at_the_fermi_level_per_eV_per_atom_of_its_element": {"Ni 3d": 0.42, "Ru 4d": 0.98, "Al 3p": 0.16}}, "structure": {"cell": {"a": 2.976, "c": 8.683}, "sites": [["Ni", "1a", 0, 0, 0], ["Ru", "2g", 0, 0, 0.3258], ["Al", "1d", 0.5, 0.5, 0.5], ["Al", "2h", 0.5, 0.5, 0.1643]], "relaxed_in": "r²SCAN", "starting_structure": "a calculated one from the Open Quantum Materials Database"}, "ground_state": {"method": "r²SCAN", "program": "our DFT code", "energy_above_hull_meV_per_atom": 51, "magnetic_order": "none"}, "notes_on_the_results": {"notes": ["Within 1.5 eV of the Fermi level the density of states, per eV and atom and averaged over about 0.1 eV, is highest (1.58) at the lower end of that range. Within 1.5 eV of the Fermi level it is lowest (0.20) at +0.85 eV.", "The remaining notes are on the crystal's structure and ground state.", "The crystal lies 51 meV per atom above another structure of this formula, one from Alexandria in space group Cmmm."]}, "run_times": {"this_property": ["Our DFT code, r²SCAN single point with density of states (6 atoms, 576 k-points, 3,872-point k-mesh for the density of states): 37 s on 4 vCPUs (Intel Xeon)."]}}